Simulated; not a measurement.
{"formula": "Li2CoSi2O6", "space_group": "Fdd2", "property": "effective masses", "method": {"name": "r²SCAN+U without spin–orbit coupling or phonons, as the bare bands' conductivity masses, averaged over each edge's carriers at 300 K", "program": "The DFT code and BoltzTraP2 26.3.1"}, "notes": ["A carrier's mass is the harmonic mean over directions.", "The distance to the next band is the least at one k-point, among the states within 0.1 eV of the edge.", "The masses are averaged over magnetic domains.", "The moments are held in their order, which a real crystal may have lost at 300 K. Another order, even of nearly the same energy, can halve or double a heavy mass.", "Values are capped at 50 mₑ. A heavier mass is only rough, and the interpolation's noise can make it far too light.", "These masses can depend strongly on the U, and with the same U two codes differed by a quarter in one of our tests. Real carriers in such a crystal may hop as small polarons, which are left out.", "The remaining notes are on the crystal's structure and ground state.", "In our tests on oxides, the gap in r²SCAN with a U missed measured ones by 0.5 eV on average, and was about as often too wide as too narrow.", "r²SCAN+U can choose the wrong magnetic order, or give one to a crystal that really has none."], "caution": "Some of these results are doubtful; see the notes after them.", "values": {"electron_mass_mₑ": 22, "electron_masses_by_direction_mₑ": {"along a": 10, "along c": 46, "along b": "over 50"}, "electron_density_of_states_mass_mₑ": 12, "effective_density_of_conduction_states_at_300_K_per_cm3": 1.1e+21, "distance_to_the_next_conduction_band_of_its_spin_eV": 0.0, "hole_mass_mₑ": "over 50", "hole_masses_by_direction_mₑ": {"along b": 27, "along c": "over 50", "along a": "over 50"}, "hole_density_of_states_mass_mₑ": 19, "effective_density_of_valence_states_at_300_K_per_cm3": 2e+21, "distance_to_the_next_valence_band_of_its_spin_eV": 0.0}, "structure": {"cell": {"a": 7.211, "b": 19.175, "c": 7.156}, "sites": [["Li", "16b", 0.0194, 0.1668, 0], ["Co", "8a", 0, 0, 0.0025], ["Si", "16b", 0.0654, 0.3321, 0.9312], ["O", "16b", 0.0226, 0.2436, 0.3986], ["O", "16b", 0.0249, 0.0843, 0.8396], ["O", "16b", 0.1034, 0.1118, 0.48]], "relaxed_in": "r²SCAN+U (U = 2.3 eV on Co)", "starting_structure": "a calculated one from the Materials Project"}, "ground_state": {"method": "r²SCAN+U", "program": "dft", "energy_above_hull_meV_per_atom": 11, "magnetic_order": "antiferromagnetic"}, "notes_on_the_results": {"notes": ["Electrons: 10.1 mₑ along a, 46.2 along c and 75 along b, with a harmonic mean of 22.3. Their density-of-states mass, with all bands and valleys, is 12.4 mₑ. At the edge's own wavevector, the next band of its spin lies 0.05 eV higher. Among the states within 0.1 eV of the edge, that vertical distance falls to zero.", "Holes: 26.7 mₑ along b, 110 along c and 140 along a, with a harmonic mean of 56. Their density-of-states mass, with all bands and valleys, is 18.6 mₑ. At the edge's own wavevector, the next band of its spin lies 0.09 eV lower. Among the states within 0.1 eV of the edge, that vertical distance falls to zero.", "The magnetic cell is twice as large as the crystal's primitive cell. That folds the bands, so the next band can be the same one, brought from another wavevector.", "A check of the slopes at some points suggests that the interpolation makes the holes about 9% too heavy.", "The remaining notes are on the crystal's structure and ground state.", "Learned potentials relaxed some other structures of this formula and put them higher, and DFT didn't calculate them, so one may still be lower."], "on_the_method": {"known_error": "We have no test on magnets or on bands as narrow as its electrons' and holes', whose masses depend strongly on the functional and the U, and whose real carriers often hop as small polarons."}}, "run_times": {"this_property": ["r²SCAN+U single point with band energies, 5 runs (44 atoms, 72 k-points, spin-polarised): from 78 s (bands at 24 k-points) to 11 min (bands at 320 k-points) on 16 vCPUs (Intel Xeon), summing to 27 min.", "BoltzTraP2, band interpolation and Boltzmann transport (44 atoms, 22 bands, 176 irreducible k-points): 7 s on 4 vCPUs (AMD EPYC).", "Together these used 7.3 vCPU-hours."]}}